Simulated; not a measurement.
{"formula": "NaTiP2O7", "space_group": "P2_1/c", "property": "magnetic ground state among collinear orders", "method": {"name": "r²SCAN+U (U = 1.4 eV on Ti)", "program": "dft", "known_error": "On oxides and halides with a U in our tests, it told rightly whether a magnet has a net moment or is an antiferromagnet in 158 of 184, missed measured ordered moments by 0.3 μB on average, and gave an order to 10 of 11 that really have none. Its competing phases and elements may have used any of our builds. Put on one zero, their energies agreed within 0.13 meV per atom in nine of ten, but about one magnetic run in fifty ended in another state."}, "notes": ["The moments are spins alone, and a site's is that within a sphere whose radius is about 0.4 of its atom's shortest bond.", "A U can give moments to a compound with one d electron that really has none, as it does the metal SrVO₃, and VO₂, whose ions really pair."], "caution": "Some of these results are doubtful; see the notes after them.", "structure": {"cell": {"a": 8.714, "b": 5.255, "c": 13.383, "beta": 116.99}, "sites": [["Na", "4e", 0.0528, 0.2266, 0.1904], ["Ti", "4e", 0.2373, 0.2344, 0.971], ["P", "4e", 0.1848, 0.7186, 0.1153], ["P", "4e", 0.3308, 0.7454, 0.3538], ["O", "4e", 0.0223, 0.7221, 0.6282], ["O", "4e", 0.1922, 0.0618, 0.5903], ["O", "4e", 0.2088, 0.606, 0.5349], ["O", "4e", 0.2217, 0.5391, 0.8631], ["O", "4e", 0.2449, 0.0119, 0.8446], ["O", "4e", 0.3399, 0.7186, 0.737], ["O", "4e", 0.4844, 0.2429, 0.5571]], "relaxed_in": "r²SCAN+U (U = 1.4 eV on Ti)", "starting_structure": "a calculated one from the Materials Project"}, "values": {"magnetic_order": "ferromagnetic", "kind_of_order_is_decided_in_this_method": false, "net_moment_μB_per_formula_unit": 1.0, "magnetisation_T": 0.085, "site_moments_μB": {"Ti": 0.7}, "list_of_orders": [{"order": "parallel spins", "energy_meV_per_magnetic_atom": 0}, {"order": "spins opposed in none of the Ti–Ti pairs at 4.94 Å, none at 5.17 Å and all at 6.07 Å", "energy_meV_per_magnetic_atom": 0.0}, {"order": "spins opposed in all of the Ti–Ti pairs at 4.94 Å, none at 5.17 Å and all at 6.07 Å", "energy_meV_per_magnetic_atom": 0.1}, {"order": "spins opposed in all of the Ti–Ti pairs at 4.94 Å, none at 5.17 Å and none at 6.07 Å", "energy_meV_per_magnetic_atom": 0.1}]}, "ground_state": {"method": "r²SCAN+U", "program": "dft", "energy_above_hull_meV_per_atom": 0}, "notes_on_the_results": {"notes": ["By their coarse meshes of k-points, the list's energies can be several meV off.", "The lowest orders that were compared lie within 1 meV per magnetic atom of each other, so in this method the crystal would order only below about 10 K, if at all, unless other pairs of spins couple more strongly.", "The magnetic order is undecided, since the lowest states are too close to rank with confidence. One of them has opposed spins and no net moment, and the values are for another.", "This is the lowest state found from 14 collinear starts. The list's distances and energies, per Ti, are from rougher runs with fewer k-points, on the structure relaxed from parallel spins. With the full k-points, and relaxed only where that promised a gain, the best other state lies within 0.1 meV per Ti of it. In the rougher runs, an opposed order at +0.3 meV per Ti has a gap in r²SCAN+U that is 0.14 eV wider than parallel spins'. The list leaves out further states, from +0.1 up.", "The electrons with a U may settle in several states, and this is the lowest that a search found in this cell."]}}